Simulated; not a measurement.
{"formula": "Rb2YAcSe4", "space_group": "P2/m", "property": "orbital make-up of the electronic states", "method": {"name": "r²SCAN+rVV10, with Löwdin's projections of the states", "program": "our DFT code", "known_error": "In our tests on 61 crystals, our DFT code and VASP agreed within 0.05 eV on a centre and 1 point on a share nine times in ten, but another choice of orbitals often changes a share by 10 to 60% of itself, and typically moves a centre by 0.1 eV, or by 0.3 for an early metal's d and 0.7 for a metal's p."}, "notes": ["Our DFT code projects the states on free atoms' orbitals, made orthogonal by Löwdin's method, and our own script averages over energy, so counts and shares are approximate.", "A shell's centre is the mean energy of the middle 80% of its filled states, over all its element's atoms, and its marks are the means around their 10% and 90% points. Its count includes its share of the bonds, so a formally empty shell has one too.", "Energies are from the valence-band top, and states are counted down to −12 eV, or −17 for Rb 4p, Y 4d, Ac 6d and Se 4p. A shell may have gaps between its marks, so its centre is a mean and needn't be a level. Weight in a distant band can pull a mark far out, and the centre too.", "The shares of the highest filled and the lowest empty state are means over any states that are degenerate with them. Those within 0.3 eV can differ, since a flatter band nearby can outweigh that state.", "The rest of the states lies in shells that aren't named, such as most elements' outer s, or in no orbital, as between the atoms. Most metals' empty p shells aren't projected on, so their neighbours' counts and shares take in part of that weight.", "The d shells of Y and Ac are wide enough to take in part of the neighbours' states, so their weight in the filled states can be too high.", "The f shell of Ac is empty in the free atom, so its count is mixed in from other states, and its weight in the filled states depends much on the projection.", "These states are calculated without spin–orbit coupling, which would split Rb 4p and Se 4p.", "The remaining notes are on the crystal's structure and ground state.", "The gap in r²SCAN+rVV10 is typically 20 to 30% too narrow, by our tests.", "With spin–orbit coupling a gap in r²SCAN+rVV10 is usually too narrow, so it needn't be nearer the real one than the gap without."], "structure": {"cell": {"a": 7.621, "b": 4.389, "c": 8.305, "beta": 107.67}, "sites": [["Rb", "1a", 0, 0, 0], ["Rb", "1e", 0.5, 0.5, 0], ["Y", "1f", 0, 0.5, 0.5], ["Ac", "1g", 0.5, 0, 0.5], ["Se", "2m", 0.2171, 0, 0.7], ["Se", "2n", 0.246, 0.5, 0.2924]], "relaxed_in": "r²SCAN+rVV10", "starting_structure": "a calculated one from the Alexandria database"}, "values": {"filled_shells": {"Rb 4p": {"electrons_per_atom": 6.0, "centre_eV": -10.25, "lower_mark_eV": -10.8, "upper_mark_eV": -9.9}, "Y 4d": {"electrons_per_atom": 1.7, "centre_eV": null, "lower_mark_eV": null, "upper_mark_eV": -0.9}, "Ac 6d": {"electrons_per_atom": 1.8, "centre_eV": null, "lower_mark_eV": null, "upper_mark_eV": -0.9}, "Ac 5f": {"electrons_per_atom": 0.5, "centre_eV": -2.12, "lower_mark_eV": -10.9, "upper_mark_eV": -0.3}, "Se 4p": {"electrons_per_atom": 4.9, "centre_eV": -1.2, "lower_mark_eV": -2.2, "upper_mark_eV": -0.4}}, "shares_within_0.3_eV_of_the_valence_band_top_percent": {"Se 4p": 91, "Ac 5f": 4, "Ac 6d": 1, "Y 4d": 1, "the rest": 3}, "shares_within_0.3_eV_of_the_conduction_band_bottom_percent": {"Y 4d": 41, "Ac 6d": 34, "Se 4p": 8, "Ac 5f": 1, "the rest": 17}, "shares_of_the_highest_filled_state_percent": {"Se 4p": 93, "Ac 5f": 5, "the rest": 2}, "shares_of_the_lowest_empty_state_percent": {"Y 4d": 44, "Ac 6d": 33, "Se 4p": 7, "the rest": 16}}, "ground_state": {"method": "r²SCAN+rVV10", "program": "our DFT code", "energy_above_hull_meV_per_atom": 23, "magnetic_order": "none"}, "notes_on_the_results": {"notes": ["Part of Y 4d lies far down, among the s bands, which pull its lower mark down to −10.0 eV, and can pull its centre too, which comes out at −2.19 eV, so neither is given as a value.", "Part of Ac 6d lies far down, among the s bands, which pull its lower mark down to −11.4 eV, and can pull its centre too, which comes out at −2.91 eV, so neither is given as a value.", "The highest energy at which Rb 4p holds most of the states is −9.69 eV, and the next band begins 6.85 eV above that."]}, "run_times": {"this_property": ["Our DFT code, r²SCAN+rVV10 single point with density of states (8 atoms, 96 k-points, 728-point k-mesh for the density of states): 46 s on 16 vCPUs (Intel Xeon)."]}}